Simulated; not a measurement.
{"formula": "YbTe", "space_group": "Fm-3m", "property": "the elastic constants, and the bulk, shear and Young's moduli", "method": {"name": "small strains, starting from the crystal as relaxed in optB86b-vdW", "program": "VASP 6.6.1", "run_in": "optB86b-vdW", "as_run": ["VASP strained the relaxed crystal, in optB86b-vdW."], "in_general": "The cell is strained slightly along each independent direction, its atoms are relaxed, and the elastic constants are read from the stresses, in the ground state's own method and magnetic order. The moduli are Hill's means for a dense polycrystal at 0 K. They say how a perfect crystal gives at first, and nothing of when it yields or breaks. Our DFT code, VASP or ABINIT gives the forces and stresses, and our own scripts fit the constants to them. Outside our DFT code they also relax the atoms, and they correct VASP's stress for its cutoff."}, "notes": ["VASP strained the relaxed crystal, in optB86b-vdW."], "values": {"bulk_modulus_in_GPa": 44, "shear_modulus_in_GPa": 30, "Young's_modulus_in_GPa": 74}, "structure": {"cell": {"a": 6.221}, "sites": [["Yb", "4a", 0, 0, 0], ["Te", "4b", 0.5, 0.5, 0.5]], "relaxed_in": "optB86b-vdW", "starting_structure": "a measured one from the Crystallography Open Database"}, "notes_on_the_results": {"notes": ["Elastic constants in GPa (atoms relaxed under strains of about 2%): C₁₁ = 118, C₁₂ = 6.6, C₄₄ = 19.6.", "A polycrystal, by Hill's mean: bulk modulus 43.7 GPa, shear modulus 30.2 GPa, Young's modulus 73.7 GPa, Poisson's ratio 0.22."]}, "run_times": {"this_calculation": ["The learned potential PET-OMat, finite-difference Hessian to precondition DFT's relaxation, 2 runs (2 atoms): 1 s each on 4 vCPUs (AMD EPYC).", "VASP, optB86b-vdW relaxation in a fixed cell for the elastic constants, 2 runs (2 atoms, 19×19×19 k-mesh, 1 step): 2.7 to 3.3 min each on 16 vCPUs (AMD EPYC).", "Together these used 97 vCPU-minutes."]}}